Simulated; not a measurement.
{"formula": "Mn6RuIr", "space_group": "P4/m", "property": "magnetocrystalline anisotropy and orbital moments", "method": {"name": "r²SCAN with spin–orbit coupling, in the projected form, by second variation, summed by tetrahedra, without the spins' canting", "program": "dft", "known_error": "On 20 ferromagnetic metals in our tests, given their measured structures and orders, it had the measured easy direction for 16 and the anisotropy constant within a factor of two for 10, but another order can reverse its sign. r²SCAN has no unique form for spins that can tilt. On 60 random magnets with small cells, in the DFT code but with smearing, older PAW data and coarser k-meshes, the spin–orbit part in its multicollinear form, which we trust less, differed from the projected form's by a median of 21%, and had the other sign for 6."}, "notes": ["With so heavy an element, second variation can be a third off a self-consistent result.", "The remaining notes are on the crystal's structure and ground state.", "A non-collinear magnetic order, of which none was calculated, may be lower.", "r²SCAN can give a metal moments that are too large, or that the real one lacks, and can choose the wrong order.", "r²SCAN's large moments on Mn made several metals' volumes over 5% too large in our tests."], "caution": "The crystal's structure or ground state is in some doubt; see the notes after the results.", "values": {"anisotropy_constant_MJ_per_m3": -2.3, "anisotropy_energy_meV_per_magnetic_atom": -0.26, "easy_plane_at_right_angles_to": "c", "direction_is_clear_of_the_k_point_error": true, "orbital_moments_μB": {"spins along c": {"Mn1": 0.035, "Mn2": 0.013}, "spins along a": {"Mn1": 0.011, "Mn2": 0.022}}}, "structure": {"cell": {"a": 5.333, "c": 3.888}, "sites": [["Mn", "2e", 0, 0.5, 0], ["Mn", "4k", 0.2318, 0.2676, 0.5], ["Ru", "1a", 0, 0, 0], ["Ir", "1c", 0.5, 0.5, 0]], "relaxed_in": "r²SCAN", "starting_structure": "a calculated one from the Alexandria database"}, "ground_state": {"method": "r²SCAN", "program": "dft", "energy_above_hull_meV_per_atom": 5, "magnetic_order": "antiferromagnetic", "kind_of_order_is_decided_in_this_method": false}, "notes_on_the_results": {"notes": ["In the calculated order, spins are opposed in all of the Mn1–Mn2 pairs at 2.62 Å and in all of the Mn2–Mn2 pairs at 2.67 Å. An element's sites are numbered as they come in the structure. The real crystal's pattern can be another.", "Spin–orbit coupling is added to the collinear state by second variation. In r²SCAN the spin moments within atomic spheres are Mn1 ±3.62, Mn2 ±3.64 μB.", "The spins lie in the plane at right angles to c. Along c they cost 0.264 meV per magnetic atom more, so K = −2.30 MJ/m³, to within about 0.10 from the k-points and how they are summed.", "In meV per magnetic atom, the energy along a less that along c is made of −0.313 from spin–orbit coupling in second variation with smearing, −0.001 from removing the smearing and +0.050 from the dipolar fields between the atoms (without a sample's shape). Half the change in each element's spin–orbit energy is Mn −0.079, Ru +0.019, Ir −0.260. That splits what two elements cause together equally between them, and would add up to the first part if second order were exact.", "Orbital moments are means over a site's atoms, projected on orthogonalised (Löwdin) atomic orbitals, in second variation, and positive where parallel to the atom's spin.", "The dipolar part is summed over the spin density of the run without spin–orbit coupling. It leaves out each atom's field on itself, taking an atom to be all the points that lie nearest to it.", "In its projected form, r²SCAN sees the spin density only along the direction that is being tested, so a tilt of the spins away from that direction has no exchange field. Symmetry lets the spins cant when they lie along some of these directions. The projected form leaves out the energy of that canting, which can exceed the whole anisotropy, and reverse its sign.", "The finest k-mesh has 3,456 points. The directions' energies are summed on it by tetrahedra, which have no smearing but converge more slowly with the k-mesh. The density, the spin and orbital moments and the elements' shares have a Gaussian smearing of 0.1 eV. The PAW data and the cutoff, of 627 eV, are the defaults of the DFT code.", "The anisotropy is for 0 K, and includes the dipolar energy. We haven't tested the orbital moments against measurements. The anisotropy belongs to the distorted crystal, and can be quite different in space group P4/mmm, with which the relaxation began.", "The remaining notes are on the crystal's structure and ground state.", "The crystal's relaxation began in space group P4/mmm with 8 atoms in the primitive cell, and didn't keep that symmetry.", "The magnetic order is undecided, since the lowest states are too close to rank with confidence."]}, "run_times": {"this_property": ["r²SCAN single point (8 atoms, 432 k-points, spin-polarised): 18 s on 8 vCPUs (Intel Xeon).", "NumPy and SciPy, dipolar sum over the spin density: 2 s on 8 vCPUs (Intel Xeon).", "r²SCAN single point with force-theorem magnetic anisotropy, continued from the converged state (8 atoms, 432 k-points, 3,456-point k-mesh for the non-self-consistent bands, spin-polarised): 3.1 min on 8 vCPUs (Intel Xeon).", "Together these used 28 vCPU-minutes."]}}